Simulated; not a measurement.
{"formula": "Ti3AlC", "space_group": "Pm-3m", "property": "dilute substitutional solute", "of": {"solute": "Fe"}, "method": {"name": "r²SCAN supercell, relaxed in a fixed cell and corrected for its strain", "program": "dft", "known_error": "In pure non-magnetic metals, plain r²SCAN missed 22 measured heats of solution by 0.13 eV on average and up to 0.5, 32 changes of volume by 0.6 Å³ and up to 3.8, with transition metals' the worst, and 18 bindings with a vacancy by 0.07 eV and up to 0.2, and all three heats at saturation were 0.3 to 0.7 eV too high; no compound was checked."}, "notes": ["One atom of Fe took the place of one of Al or Ti or C in a supercell of 50 atoms that repeats every 9.3 Å, and the atoms were relaxed in the fixed cell. Each of three unlike sites was calculated."], "structure": {"cell": {"a": 4.167}, "sites": [["Ti", "3c", 0, 0.5, 0.5], ["Al", "1a", 0, 0, 0], ["C", "1b", 0.5, 0.5, 0.5]], "relaxed_in": "r²SCAN", "starting_structure": "a calculated one from the Materials Project"}, "values": {"replaces": "Al", "heat_of_solution_from_its_element_eV": 0.37, "chemical_potential_of_the_replaced_atom_for_that_heat_from_its_element_eV": -0.95, "heat_of_solution_at_saturation_eV": 0.75, "change_of_volume_Å3_per_solute_atom": -1.5, "solute_moment_μB": 2.8}, "ground_state": {"method": "r²SCAN", "program": "dft", "energy_above_hull_meV_per_atom": 0, "magnetic_order": "none"}, "notes_on_the_results": {"notes": ["Its heat of solution on Al is 0.37 eV, counted from ferromagnetic bcc Fe (space group Im-3m). That is for the growth of the host that favours the solute most, with a chemical potential, counted from the element at 0 K, of −0.95 eV for Al, in equilibrium with solid Ti₃Al from the Materials Project and solid Ti₃C₂ from Alexandria. The heat would be 1.24 eV on Ti and 2.67 eV on C, in the growth that favours each. So those differences needn't be site preferences. The Fe prefers the site of Al to that of Ti by 0.95 eV where the host is grown poorest in Al or C, and the site of Al to that of Ti by 0.62 eV where it is poorest in Ti. At saturation the heat on Al is 0.75 eV, with chemical potentials, counted from the elements at 0 K, of −0.38 eV for Fe and −0.95 eV for Al, in equilibrium with solid Ti₃Al from the Materials Project, solid Ti₃C₂ from Alexandria and solid TiFe from the Materials Project. That heat depends on how stable solid Ti₃C₂ really is, for which only a predicted structure was used. The higher the heat at saturation, the less dissolves. r²SCAN puts the magnetic metal Fe too low in energy beside many of its compounds, so a heat that is counted from it may be some tenths of an eV too high, above all where the solute loses its moment.", "With the Fe on Al, relaxing moves the nearest atoms: 12 Ti by 0.04 Å inwards. The Fe stays on the site, and as nearest neighbours has 12 Ti at 2.90 Å. By the cell's stress and the host's bulk modulus, each atom of Fe would shrink the crystal by 1.5 Å³, or 10% of a mean atom's volume. The Fe has a moment of 2.84 μB. A real solute's may fluctuate or be screened, which this calculation can't show, and its size and heat depend on it. The cell has a net moment of 1.47 μB, along the solute's.", "On Ti the Fe would change the volume by −4.1 Å³, has a moment of 2.64 μB, and has 2 C at 2.00 Å. On C it would change the volume by +14.7 Å³, has next to no moment, and has 6 Ti at 2.17 Å.", "No site between the atoms was calculated. Each cell was relaxed again after the Fe had been pushed 0.3 Å off its place, so that no symmetry could hold it. That gained no more than 0.02 eV. A lower form may still have been missed. Zero-point motion and the entropy of vibrations are left out."]}, "run_times": {"this_property": ["Choice of a supercell: 2 s on 16 vCPUs (Intel Xeon).", "r²SCAN single point, 9 runs: from 19 s (5 atoms, 2,400 k-points) to 4.8 min (50 atoms, 240 k-points, spin-polarised) on 16 vCPUs (AMD EPYC), summing to 15 min.", "r²SCAN relaxation in a fixed cell, 13 runs (50 atoms, 3×3×3 k-mesh): from 21 s (4 steps) to 2.0 min (spin-polarised, 6 steps) on 16 vCPUs (AMD EPYC), summing to 12 min.", "Together these used 7.3 vCPU-hours.", "Its runs, timed or not, include those on the perfect crystal, but not any shared ones behind its elements' energies and its competing phases."]}}